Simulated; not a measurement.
{"formula": "Y5Ge4", "space_group": "Cmce", "property": "surface energy and work function", "of": {"face": "(1 1 0)", "terminations": ["Y, with Y at 0.22 Å and Ge at 0.87 Å beneath it as cut", "Y, with Ge at 0.65 Å beneath it as cut"]}, "method": {"name": "r²SCAN on a slab", "program": "dft", "known_error": "In our r²SCAN tests, work functions were 0.2 eV too low on average and up to 0.7 (37 faces of 16 crystals), and five elements' mean surface energies within 21% of measurement; compounds' are untested."}, "notes": ["The surface stress is rough: in our test on one face of a metal, it went from 0.8 to 1.9 N/m with the mesh and the thickness.", "The cut breaks 20.2 Y–Ge (2.97 to 3.09 Å), 12.5 Y–Y (3.50 to 3.68 Å) and 1.6 Ge–Ge (2.78 Å) bonds per nm², for the two new faces together.", "The slab's two sides differ, so its energy and stress are their means, and any pair of numbers is in the order of the terminations.", "The slab is bare and stoichiometric. A learned potential (PET-OMat) chose its cut and starting positions, from which r²SCAN relaxed it, with its middle held. A reconstruction may have been missed, and no other thickness was tried."], "caution": "The crystal's structure or ground state is in some doubt; see the notes after the results.", "values": {"mean_surface_energy_J_per_m2": 1.31, "work_function_eV": [2.66, 3.82], "mean_tensile_surface_stress_averaged_over_directions_N_per_m": 1.7, "outer_atoms_move_out_from_slab_middle_A": [{"Y": 0.0}, {"Y": -0.37}]}, "structure": {"cell": {"a": 14.752, "b": 7.704, "c": 7.717}, "sites": [["Y", "4a", 0, 0, 0], ["Y", "16g", 0.139, 0.1712, 0.3335], ["Ge", "8d", 0.203, 0, 0], ["Ge", "8f", 0, 0.1269, 0.6278]], "relaxed_in": "r²SCAN", "starting_structure": "a measured one from the Crystallography Open Database", "slab": {"atoms": 36, "thickness_A": 13.7, "surface_cell": {"a": 7.72, "b": 8.32, "gamma": 90.0}}}, "ground_state": {"method": "r²SCAN", "program": "dft", "energy_above_hull_meV_per_atom": 10, "magnetic_order": "none"}, "notes_on_the_results": {"notes": ["Relaxing forms new Y–Ge bonds of 3.07 Å in place of severed ones.", "Another cut of this face gives 1.3 J/m².", "The remaining notes are on the crystal's structure and ground state.", "The crystal's relaxation moved far from the starting structure.", "The crystal's relaxation began in space group Pnma with 36 atoms in the primitive cell, and ended within 0.03 Å of the higher symmetry of space group Cmce."]}, "run_times": {"this_property": ["The learned potential PET-OMat, first guess at the structure, which DFT may not use (18 atoms): 9 s on 4 vCPUs (Intel Xeon).", "The learned potential PET-OMat, screening and relaxations of candidate slabs, 3 runs (at most 112 atoms): from 68 s (1 face) to 6.2 min (13 faces) on 16 vCPUs (AMD EPYC), summing to 8.8 min.", "r²SCAN relaxation in a fixed cell (36 atoms, 25 k-points, cell with vacuum, 4 steps): 50 s on 16 vCPUs (AMD EPYC).", "r²SCAN relaxation in a fixed cell (36 atoms, 25 k-points, cell with vacuum, 6 steps): 5 s on one H100 GPU.", "r²SCAN single point (36 atoms, 56 k-points, cell with vacuum): 28 s on 16 vCPUs (AMD EPYC).", "r²SCAN single point, 3 runs: from 3 s (18 atoms, 576 k-points) to 4 s (36 atoms, 64 k-points, cell with vacuum) on one H100 GPU, summing to 11 s.", "r²SCAN single point with band energies (36 atoms, 64 k-points, bands at 13 k-points, cell with vacuum): 94 s on 16 vCPUs (Intel Xeon).", "r²SCAN relaxation in a fixed cell, 2 runs (cell with vacuum): 1.7 min (36 atoms, 25 k-points, 5 steps) and 5.8 min (72 atoms, 15 k-points, 6 steps) on 16 vCPUs.", "r²SCAN single point, 4 runs: from 79 s (18 atoms, 490 k-points) to 4.5 min (72 atoms, 28 k-points, cell with vacuum) on 16 vCPUs (Intel Xeon), summing to 11 min.", "Together these used 8.2 vCPU-hours and 16 s of an H100.", "These runs were for 4 cuts of its faces together."]}}